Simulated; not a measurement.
{"formula": "CoMn2O6", "space_group": "C2/m", "property": "magnetic ground state among collinear orders", "method": {"name": "r²SCAN+U+rVV10 (U = 2.3 eV on Co and 1.7 eV on Mn)", "program": "dft", "known_error": "On oxides and halides with a U in our tests, it told rightly whether a magnet has a net moment or is an antiferromagnet in 158 of 184, missed measured ordered moments by 0.3 μB on average, and gave an order to 10 of 11 that really have none. Its competing phases and elements may have used any of our builds. Put on one zero, their energies agreed within 0.13 meV per atom in nine of ten, but about one magnetic run in fifty ended in another state."}, "notes": ["The moments are spins alone, and a site's is that within a sphere whose radius is about 0.4 of its atom's shortest bond.", "A label such as O1 counts that element's sites, in the structure's order.", "In our tests on oxides, the gap in r²SCAN with a U missed measured ones by 0.5 eV on average, and was about as often too wide as too narrow."], "caution": "Some of these results are doubtful; see the notes after them.", "structure": {"cell": {"a": 10.08, "b": 2.85, "c": 6.614, "beta": 102.86}, "sites": [["Co", "2a", 0, 0, 0], ["Mn", "4i", 0.3341, 0, 0.6686], ["O", "4i", 0.0381, 0, 0.2905], ["O", "4i", 0.294, 0, 0.3728], ["O", "4i", 0.3746, 0, 0.9621]], "relaxed_in": "r²SCAN+U+rVV10 (U = 2.3 eV on Co and 1.7 eV on Mn)", "starting_structure": "a calculated one from the Alexandria database"}, "values": {"magnetic_order": "ferromagnetic", "kind_of_order_is_decided_in_this_method": true, "net_moment_μB_per_formula_unit": 7.0, "magnetisation_T": 0.88, "site_moments_μB": {"Co": 1.15, "Mn": 2.68, "O1": -0.05, "O2": -0.04, "O3": -0.1}, "list_of_orders": [{"order": "parallel spins", "energy_meV_per_magnetic_atom": 0}, {"order": "spins opposed in none of the Co–Mn pairs at 2.83 Å, none of the Mn–Mn pairs at 2.86 Å and all of the Co–Mn pairs at 4.41 Å", "energy_meV_per_magnetic_atom": 1.0}, {"order": "spins opposed in half of the Co–Mn pairs at 2.83 Å, 1/4 of the Mn–Mn pairs at 2.86 Å and half of the Co–Mn pairs at 4.41 Å", "energy_meV_per_magnetic_atom": 7.3}, {"order": "Co opposed to Mn (spins opposed in all of the Co–Mn pairs at 2.83 Å, none of the Mn–Mn pairs at 2.86 Å and all of the Co–Mn pairs at 4.41 Å)", "energy_meV_per_magnetic_atom": 8.3}]}, "ground_state": {"method": "r²SCAN+U+rVV10", "program": "dft", "energy_above_hull_meV_per_atom": 122}, "notes_on_the_results": {"notes": ["By their coarse meshes of k-points, the list's energies can be several meV off.", "This is the lowest state found from 25 collinear starts. The list's distances and energies, per Co or Mn atom, are from rougher runs with fewer k-points, on the structure relaxed from parallel spins. With the two compared states relaxed and with the full k-points, the best other state lies 1.0 meV per Co or Mn atom higher. The list leaves out further states, from +8.8 up.", "The electrons with a U may settle in several states, and this is the lowest that a search found in this cell. A run that starts from free atoms' orbitals, with high parallel spins, ends instead in a metal. That lies 127 meV per atom above the lowest state that a search of the orbitals finds, with both on a starting guess that a learned potential had relaxed and DFT hadn't."]}}